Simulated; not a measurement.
{"formula": "MgSnAs2", "space_group": "I-42d", "property": "phonon spectrum", "method": {"name": "harmonic phonons by finite displacements in r²SCAN+rVV10", "program": "The DFT code for the forces and phonopy 4.13 for the dynamical matrices, with our own scripts for the force constants, their interpolation and the sums", "known_error": "In our tests of r²SCAN on insulators without moments, the highest optical frequency at Γ, without any longitudinal shift, was typically 1.3% from the measured one (91 crystals) and the entropy at 298 K 1.2% (62), with nine in ten within about 6 and 4%, but one soft polar mode was 30% too low. Those tests had phonopy's usual interpolation, and not this one, which hasn't been tested against measurement. It's least sure for the softest sound waves, which it can make too stiff or too soft, and so for the displacements, above all in layers, chains or molecules."}, "notes": ["The force constants are from frozen waves at 4 distinct wavevectors, on a superlattice that is at least 12 Å across.", "The LO–TO splitting is from Born charges and ε∞ found by perturbation theory with r²SCAN.", "The optical frequencies at Γ are without the shift of the longitudinal modes.", "The sums over the modes are given whether or not the crystal survives to each temperature, and leave out anharmonicity and thermal expansion.", "An instability between the calculated wavevectors could be missed, as could a weak one to a uniform strain.", "The Debye temperature is that of a Debye spectrum with the same mean frequency, and can lie far from the usual one, which rests on the sound waves.", "Wavevectors q are in the reciprocal axes of the conventional cell.", "The values leave out spin–orbit coupling."], "caution": "The crystal's structure or ground state is in some doubt; see the notes after the results.", "structure": {"cell": {"a": 6.072, "c": 11.871}, "sites": [["Mg", "4a", 0, 0, 0], ["Sn", "4b", 0, 0, 0.5], ["As", "8d", 0.2499, 0.25, 0.125]], "relaxed_in": "r²SCAN+rVV10", "starting_structure": "a calculated one from the Materials Project"}, "values": {"has_imaginary_modes": false, "highest_frequency_cm-1": 309, "optical_frequencies_at_gamma_cm-1": [65, 65, 88, 93, 93, 94, 169, 181, 193, 203, 203, 209, 224, 224, 227, 275, 275, 288, 288, 290, 294], "highest_longitudinal_frequency_at_gamma_cm-1": 309, "frequencies_at_zone_boundary_cm-1": {"q = (1/2, 1/2, 0)": [46, 46, 48, 48, 65, 65, 90, 90, 143, 143, 181, 181, 216, 216, 222, 222, 226, 226, 282, 282, 283, 283, 293, 293], "q = (1/2, 0, 1/2)": [46, 58, 65, 72, 76, 81, 96, 103, 109, 137, 158, 178, 204, 212, 222, 227, 230, 230, 278, 281, 285, 286, 288, 295], "q = (0, 0, 1)": [52, 52, 59, 59, 68, 68, 70, 70, 114, 114, 194, 194, 219, 219, 224, 224, 227, 227, 280, 280, 287, 287, 297, 297]}, "dispersion_cm-1": {"(ζ, 0, 0)": {"ζ = 0": [0, 0, 0, 65, 65, 88, 93, 94, 94, 169, 181, 193, 203, 204, 209, 224, 227, 228, 275, 278, 288, 290, 294, 309], "ζ = 1/4*": [32, 33, 51, 71, 73, 77, 84, 99, 103, 159, 171, 186, 204, 210, 213, 224, 229, 229, 278, 281, 285, 287, 289, 306], "ζ = 1/2*": [53, 54, 57, 64, 83, 84, 95, 102, 111, 139, 155, 179, 202, 217, 222, 226, 229, 230, 279, 280, 284, 286, 288, 297], "ζ = 3/4*": [54, 56, 58, 68, 69, 76, 80, 85, 120, 121, 172, 187, 212, 222, 226, 226, 227, 228, 282, 283, 283, 289, 290, 292], "ζ = 1": [52, 52, 59, 59, 68, 68, 70, 70, 114, 114, 194, 194, 219, 219, 224, 224, 227, 227, 280, 280, 287, 287, 297, 297]}, "(ζ, ζ, 0)": {"ζ = 0": [0, 0, 0, 65, 65, 88, 93, 94, 94, 169, 181, 193, 203, 204, 209, 224, 227, 228, 275, 278, 288, 290, 294, 309], "ζ = 1/8*": [18, 26, 41, 65, 72, 80, 83, 98, 101, 164, 176, 189, 205, 208, 209, 225, 225, 231, 277, 279, 288, 288, 290, 307], "ζ = 1/4*": [34, 48, 66, 68, 69, 72, 80, 103, 104, 159, 173, 184, 202, 214, 215, 224, 226, 232, 280, 281, 285, 287, 287, 300], "ζ = 3/8*": [43, 51, 59, 60, 66, 67, 77, 100, 122, 156, 177, 181, 207, 217, 219, 224, 226, 229, 281, 281, 285, 289, 290, 291], "ζ = 1/2": [46, 46, 48, 48, 65, 65, 90, 90, 143, 143, 181, 181, 216, 216, 222, 222, 226, 226, 282, 282, 283, 283, 293, 293]}, "(0, 0, ζ)": {"ζ = 0": [0, 0, 0, 65, 65, 90, 93, 93, 94, 169, 181, 193, 203, 203, 209, 224, 224, 235, 275, 275, 288, 288, 294, 305], "ζ = 1/4*": [17, 17, 29, 65, 65, 88, 89, 89, 91, 167, 183, 189, 206, 206, 214, 224, 224, 234, 276, 276, 287, 287, 294, 304], "ζ = 1/2*": [33, 33, 56, 65, 65, 80, 80, 83, 83, 156, 188, 188, 212, 212, 221, 224, 224, 232, 278, 278, 287, 287, 293, 302], "ζ = 3/4*": [46, 46, 62, 62, 69, 71, 71, 75, 91, 137, 192, 192, 217, 217, 224, 224, 225, 230, 280, 280, 287, 287, 295, 300], "ζ = 1": [52, 52, 59, 59, 68, 68, 70, 70, 114, 114, 194, 194, 219, 219, 224, 224, 227, 227, 280, 280, 287, 287, 297, 297]}}, "density_of_states": {"bin_width_cm-1": 20, "percent_of_modes": [0, 2, 10, 14, 8, 3, 2, 4, 6, 2, 9, 16, 0, 3, 22, 1]}, "mean_frequency_cm-1": 175, "mean_frequency_by_element_cm-1": {"Mg": 244, "Sn": 135, "As": 160}, "debye_temperature_of_the_mean_frequency_K": 336, "widest_gap_cm-1": 40, "branch_groups": [{"branches": 12, "range_cm-1": [0, 194], "kinetic_energy_percent": {"As": 60, "Sn": 30, "Mg": 10}}, {"branches": 6, "range_cm-1": [201, 235], "kinetic_energy_percent": {"As": 57, "Sn": 40}}, {"branches": 6, "range_cm-1": [275, 309], "kinetic_energy_percent": {"Mg": 76, "As": 23}}], "zero_point_energy_meV_per_atom": 32.5, "vibrational_free_energy_meV_per_atom": {"50 K": 32, "100 K": 27, "200 K": 7, "298 K": -24, "600 K": -160, "1000 K": -401}, "vibrational_entropy_J_per_K_mol_atoms": {"50 K": 4.8, "100 K": 12.6, "200 K": 25.5, "298 K": 34.4, "600 K": 51.2, "1000 K": 63.8}, "isochoric_heat_capacity_J_per_K_mol_atoms": {"50 K": 7.7, "100 K": 15.1, "200 K": 21.4, "298 K": 23.2, "600 K": 24.5, "1000 K": 24.8}, "isochoric_specific_heat_at_298_K_J_per_g_K": 0.317, "mean_on_site_force_constant_N_per_m": {"Mg": 94, "Sn": 168, "As": 140}, "rms_displacement_along_one_axis_at_298_K_Å": {"Mg": 0.122, "Sn": 0.105, "As": 0.107}, "rms_displacement_along_one_axis_at_0_K_Å": {"Mg": 0.061, "Sn": 0.04, "As": 0.045}, "rms_displacement_by_axis_at_298_K_Å": {"Mg": {"c": 0.125, "perpendicular to c": 0.121}, "Sn": {"c": 0.1, "perpendicular to c": 0.107}, "As": {"c": 0.108, "perpendicular to c": 0.106}}}, "ground_state": {"method": "r²SCAN+rVV10", "program": "dft", "energy_above_hull_meV_per_atom": 0, "magnetic_order": "none"}, "notes_on_the_results": {"notes": ["For the interpolation, each force constant, apart from the dipoles' part, which is summed by Ewald's method, is shared among its pair's periodic images, with weights that fall as the seventh power of their distance, and the shares are then adjusted to meet Born and Huang's conditions of rotational invariance and zero stress. That leaves the modes at the superlattice's own wavevectors as they were calculated.", "The zone's boundary is listed only where a wave doubles the cell. The softest mode there has 50% of its kinetic energy on Sn and 45% on As. Sn moves furthest.", "The dispersion's lines are in the reciprocal axes of the conventional cell, and run from Γ up to the wave that doubles the primitive cell. A point with * is interpolated, which is least sure for the lowest branches, and can make a real mode imaginary, or an imaginary one real. At ζ = 0 the longitudinal modes have their shift for that direction.", "The remaining notes are on the crystal's structure and ground state.", "At its size, the gap in r²SCAN+rVV10 is typically 20 to 40% too narrow, by our tests, and can be under half the real one."]}, "run_times": {"this_property": ["r²SCAN+rVV10 single point (8 atoms, 128 k-points): 17 s on 4 vCPUs (AMD EPYC).", "r²SCAN+rVV10 single point, 31 runs: from 8 s (8 atoms, 128 k-points) to 22 s (16 atoms, 64 k-points) on 16 vCPUs (AMD EPYC), summing to 7.6 min.", "r²SCAN DFPT permittivity and Born charges with their ground state (8 atoms, 5×5×5 k-mesh, 9×9×9 k-mesh for the density and further k-points of its own for the field's response): 2.4 min on 4 vCPUs (Intel Xeon 6975P-C).", "phonopy, phonon spectrum and thermal properties from given force constants (8 atoms): 2 s on 4 vCPUs (AMD EPYC).", "phonopy, phonon spectrum and thermal properties from given force constants (8 atoms): 6 s on 1 vCPU (Intel Xeon).", "phonopy, phonon density of states from given force constants (8 atoms): 2 s on 1 vCPU (Intel Xeon).", "phonopy, phonon dispersion from given force constants (8 atoms): 1 s on 1 vCPU (Intel Xeon).", "Together these used 2.2 vCPU-hours."]}}